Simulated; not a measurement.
{"formula": "MgCd2Cl6", "space_group": "C2/m", "property": "refractive index and optical absorption", "method": {"name": "r²SCAN+rVV10 by independent particles, moved to HSE06's gap, without excitons, local fields, phonons or spin–orbit coupling", "program": "dft", "known_error": "In our tests on 54 crystals with direct gaps over 1.2 eV, it missed the refractive index measured below the gap by 3% on average, while Abbe numbers were about a quarter too high, and absorption near the edge was often only half the measured."}, "notes": ["Local fields would lower the index and the absorption most for light polarised perpendicular to its layers. In our tests on four layered semiconductors, that index less the one within the layers was 0.2 to 0.6 too high, so a large birefringence may be half the real one, and a small one many times too small or of the wrong sign.", "The onsets rest on HSE06's gap, which is too narrow in such halides, and leave out excitons, which lower a real edge and so take back part of that error. In our tests on five, that gap lay from 1.5 eV under the measured edge of absorption to 0.3 above it.", "The remaining notes are on the crystal's structure and ground state.", "The gap of a halide in r²SCAN+rVV10 is typically 25 to 35% too narrow, by our tests."], "structure": {"cell": {"a": 15.939, "b": 3.756, "c": 7.306, "beta": 100.19}, "sites": [["Mg", "2a", 0, 0, 0], ["Cd", "4i", 0.3349, 0, 0.6691], ["Cl", "4i", 0.1598, 0, 0.0777], ["Cl", "4i", 0.1669, 0, 0.5822], ["Cl", "4i", 0.502, 0, 0.7679]], "relaxed_in": "r²SCAN+rVV10", "starting_structure": "a calculated one from the Alexandria database"}, "values": {"refractive_index_at_long_wavelengths": 1.8, "electronic_permittivity": 3.24, "refractive_index_at_589_nm": 1.83, "refractive_index_at_589_nm_by_polarisation": {"at 38° from a": 1.8, "along b": 1.84, "at 48° from c": 1.85}, "birefringence_at_long_wavelengths": 0.042, "birefringence_at_589_nm": 0.045, "abbe_number": 41, "onset_of_direct_absorption_at_1_per_μm_eV": 5.45, "onset_above_band_gap_eV": 0.25, "onset_of_direct_absorption_at_10_per_μm_eV": 6.11, "direct_absorption_at_589_nm_per_μm": 0, "efficiency_of_an_ideal_solar_cell_0.5_μm_thick_by_direct_absorption_percent": 0.0}, "ground_state": {"method": "r²SCAN+rVV10", "program": "dft", "energy_above_hull_meV_per_atom": 7, "magnetic_order": "none"}, "notes_on_the_results": {"notes": ["Every transition is moved up by 0.79 eV, which makes the least direct gap 5.33 eV, as in HSE06. The band gap in HSE06 is 5.21 eV, and without phonons nothing is absorbed between the two.", "The transition across r²SCAN+rVV10's least direct gap, at Γ, is weak: its Kane energy 2|p|²/m is 0.02 eV, as a mean over polarisations. The first transition at that point whose mean Kane energy is 1 eV or more lies 0.06 eV higher.", "Some polarisation reaches 1 per μm at 5.40 eV, and at 5.76 eV all of them do, a spread of 0.37 eV.", "Up to 12 eV, the mean ε₂, smoothed, has peaks of 3.4 at 7.8 eV, 5.1 at 9.1 eV and 5.5 at 11.3 eV."]}, "run_times": {"this_property": ["HSE06 single point with band energies (9 atoms, 30 k-points, bands at 4 k-points): 51 s on 16 vCPUs (AMD EPYC).", "r²SCAN+rVV10 single point with independent-particle optics, 2 runs (9 atoms, 80 k-points): 22 s (1 k-point for the optics, 24 empty bands) and 4.4 min (41 empty bands) on 4 vCPUs (AMD EPYC).", "Together these used 33 vCPU-minutes."]}}